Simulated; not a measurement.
{"formula": "K3PtH5", "space_group": "P4/mbm", "property": "vacancy", "of": {"defect": "H vacancy", "site": ["H", "2b", 0, 0, 0.5], "charge": 0}, "method": {"name": "r²SCAN supercell, relaxed in a fixed cell", "program": "dft", "known_error": "In 25 pure metals the vacancy's energy was 0.3 eV from the measured one on average and up to 1.1 eV off, and five vacancies other than O's in compounds with a gap were 0.2 to 1.1 eV too low; no alloy or metallic compound was checked, and of magnetic compounds only two oxides, whose O vacancies were 0.3 and 0.9 eV too high."}, "notes": ["It is in a supercell of 72 atoms that repeats every 11.4 Å.", "In the compound the chemical potential of H is at most its element's, and wherever it is lower, the vacancy costs less by as much.", "Only the neutral defect was calculated, though in a crystal with a gap a charged one may cost less.", "An element's sites are numbered in the order in which the structure lists them.", "The values leave out spin–orbit coupling.", "The remaining notes are on the crystal's structure and ground state.", "The gap in r²SCAN is typically 20 to 30% too narrow, by our tests."], "structure": {"cell": {"a": 7.356, "c": 5.719}, "sites": [["K", "2a", 0, 0, 0], ["K", "4h", 0.1833, 0.6833, 0.5], ["Pt", "2d", 0, 0.5, 0], ["H", "2b", 0, 0, 0.5], ["H", "8k", 0.3869, 0.8869, 0.2011]], "relaxed_in": "r²SCAN", "starting_structure": "a calculated one from the Materials Project"}, "values": {"formation_energy_with_its_atom_put_in_its_element_eV": 1.14, "the_same_with_no_atom_moved_eV": 1.2, "element_as": "H₂ molecules", "change_of_net_moment_muB": 1.0}, "ground_state": {"method": "r²SCAN", "program": "dft", "energy_above_hull_meV_per_atom": 4, "magnetic_order": "none"}, "notes_on_the_results": {"notes": ["Of the sites that DFT relaxed, the cheapest is H1.", "Relaxing moves the nearest atoms: 6 K by 0.08 Å outwards on average.", "The crystal's gap in r²SCAN is 3.47 eV, and the vacancy leaves 1.0 electrons in it, about 2.5 eV above the valence band. Its empty levels lie down to about 0.1 eV under the conduction band.", "A learned potential (PET-OMat) gave DFT its first guess, and found no other low minimum by pushing the atoms around this vacancy. A further site was relaxed only with that potential, which puts H2 higher, though it can misrank them."]}, "run_times": {"this_property": ["The learned potential PET-OMat, relaxations of a supercell with a vacancy (71 atoms, 2 defect positions): 77 s on 16 vCPUs (AMD EPYC).", "r²SCAN relaxation in a fixed cell, 3 runs (4 k-points): from 18 s (71 atoms, 5 steps) to 69 s (71 atoms, spin-polarised, 4 steps) on 16 vCPUs (Intel Xeon), summing to 1.8 min.", "r²SCAN single point, 4 runs (71 atoms, spin-polarised): from 15 s to 53 s (both of those: 4 k-points) on 16 vCPUs (Intel Xeon), summing to 2.0 min.", "r²SCAN single point, 2 runs (18 atoms): 6 s (16 k-points) and 10 s (108 k-points) on 4 vCPUs (Intel Xeon).", "Together these used 82 vCPU-minutes.", "Its runs, timed or not, include those on the perfect crystal, but not any shared ones behind its element's energy."]}}